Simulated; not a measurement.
{"formula": "NaBeSb", "space_group": "P6_3/mmc", "property": "relaxed structure and formation energy", "method": {"name": "r²SCAN", "program": "our DFT code", "known_error": "On compounds other than oxides and halides in our tests, it missed measured formation enthalpies by 0.06 eV per atom and volumes by 1.6% on average. Its competing phases and elements may have used one too. Put on one zero, their energies agreed within 0.13 meV per atom in nine of ten, but about one magnetic run in fifty ended in another state."}, "notes": ["A learned potential took the relaxation's first steps, and DFT finished it. No distortion of lower symmetry was looked for, except any that an order of spins or orbitals brings, so the crystal may be unstable against one.", "The values with spin–orbit coupling rest on a further run, with no atom moved. All the others leave it out.", "The hull is built from a list of measured and predicted phases of these elements, in the same method. Most of those were relaxed by a learned potential and then loosely by DFT, which in a few left the potential's cell as it was.", "The formation energy is relative to bcc Na, hcp Be and rhombohedral Sb.", "The gap in r²SCAN is typically 20 to 30% too narrow, by our tests.", "With spin–orbit coupling a gap in r²SCAN is usually too narrow, so it needn't be nearer the real one than the gap without."], "values": {"formation_energy_eV_per_atom": -0.302, "energy_above_hull_meV_per_atom": 3, "cohesive_energy_eV_per_atom": 2.78, "band_gap_eV": 1.21, "gap_is_direct": false, "least_direct_gap_eV": 1.94, "density_g_per_cm3": 3.68, "volume_Å3_per_atom": 23.11, "magnetic_order": "none", "formation_energy_with_spin_orbit_eV_per_atom": -0.301, "band_gap_with_spin_orbit_eV": 1.02, "least_direct_gap_with_spin_orbit_eV": 1.92, "dimensions_of_bonding": 3, "is_polar": false, "nearest_neighbours_Å": {"Be–Sb": 2.4, "Na–Be": 3.34}, "neighbours": {"Na": "6 Be at 3.34 Å and 6 Sb at 3.34 Å", "Be": "3 Sb at 2.40 Å and 6 Na at 3.34 Å", "Sb": "3 Be at 2.40 Å and 6 Na at 3.34 Å"}, "lowest_mixture_of_other_formulas": [{"formula": "NaSb", "space_group": "P2_1/c", "share_of_atoms": 0.667, "formation_energy_eV_per_atom": -0.456, "structure_is_from": "the Materials Project"}, {"formula": "Be", "share_of_atoms": 0.333}], "energy_above_that_mixture_meV_per_atom": 3}, "measured": ["Measured at an unlisted temperature: a = 4.144 Å and c = 9.320 Å (Zeitschrift für Naturforschung B 32, 1133, 1977; COD 7221254). The relaxed volume is the same.", "Measured: density 3.71 g/cm³ (Ni2In type, directly measured density).", "Measured: volume 23.10 Å³/atom (diffraction)."], "structure": {"cell": {"a": 4.153, "c": 9.283}, "sites": [["Na", "2a", 0, 0, 0], ["Be", "2c", "1/3", "2/3", 0.25], ["Sb", "2d", "1/3", "2/3", 0.75]], "relaxed_in": "r²SCAN", "before_relaxation": {"source": "a measured one from the Crystallography Open Database", "space_group": "P6_3/mmc", "cell": {"a": 4.144, "c": 9.32}, "sites": [["Na", "2a", 0, 0, 0], ["Be", "2c", "1/3", "2/3", 0.25], ["Sb", "2d", "1/3", "2/3", 0.75]]}}, "notes_on_the_results": {"notes": ["Only estimates put some other structures of this formula higher, so one may still be lower. They rest partly on a stored DFT result in VASP's r²SCAN+D3, shifted by a fit to the scale of our DFT code's r²SCAN, and partly on a structure that a learned potential relaxed, and DFT didn't. The nearest are in space groups P4/nmm and F-43m, and are estimated to lie about 35 and 145 meV per atom higher.", "The relaxed crystal is itself among the listed phases, one from the Materials Project, and the Materials Project or the COD lists a sample in its space group.", "No moments survive from a start with parallel spins.", "The band gap is indirect, from Γ to a point near k = (0.5, 0, 0.27). The least direct gap lies at a point near k = (0.5, 0, 0.22). Here k is in the reciprocal axes of the conventional cell."]}, "run_times": {"relaxation_and_ground_state": ["Our DFT code, r²SCAN single point, 3 runs (6 atoms): from 5 s (108 k-points, spin-polarised) to 6 s (324 k-points) on 4 vCPUs (AMD EPYC), summing to 16 s.", "Our DFT code, r²SCAN relaxation (6 atoms, 108 k-points, 5 steps): 7 s on 4 vCPUs (AMD EPYC).", "Our DFT code, r²SCAN single point with band energies, 4 runs (6 atoms, 108 k-points): from 5 s (bands at 4 k-points) to 6 s (bands at 15 k-points) on 4 vCPUs (AMD EPYC), summing to 23 s.", "Our DFT code, r²SCAN+SOC single point with band energies (6 atoms, 75 k-points, bands at 12 k-points): 7 s on 4 vCPUs (AMD EPYC).", "Our DFT code, r²SCAN+SOC single point with band energies (6 atoms, 75 k-points, with a search for the band edges over many further k-points): 5 s on 16 vCPUs (AMD EPYC).", "Together these used 4.9 vCPU-minutes."]}}